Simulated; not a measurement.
{"formula": "YPd9In2", "space_group": "P4/mmm", "property": "plasma frequency and Fermi velocity", "method": {"name": "r²SCAN", "program": "The DFT code and BoltzTraP2 26.3.1", "known_error": "In our tests on 28 metals, its plasma frequencies missed the measured ones by 13% in the median and were mostly too high, most of all in the magnets Fe and FeSn, at 1.7 and 2.6 times the measured."}, "notes": ["BoltzTraP2 interpolated the bands from 1734 irreducible k-points. The sums over the Fermi surface are at 300 K, without spin–orbit coupling. The plasma frequency is Drude's, unscreened. All electrons are taken to have one mean free path λ, which isn't calculated. Correlations that make electrons heavier are left out."], "values": {"plasma_frequency_eV": 3.92, "rms_fermi_velocity_1e5_m_per_s": 3.74, "resistivity_times_mean_free_path_1e-16_ohm_m2": 14.3, "lowest_plasma_frequency_eV": 3.12, "highest_plasma_frequency_eV": 4.26, "resistivity_times_mean_free_path_along_best_axis_1e-16_ohm_m2": 12.8, "resistivity_times_mean_free_path_along_worst_axis_1e-16_ohm_m2": 18.4}, "structure": {"cell": {"a": 4.042, "c": 12.046}, "sites": [["Y", "1a", 0, 0, 0], ["Pd", "1c", 0.5, 0.5, 0], ["Pd", "2e", 0, 0.5, 0.5], ["Pd", "2h", 0.5, 0.5, 0.3347], ["Pd", "4i", 0, 0.5, 0.1734], ["In", "2g", 0, 0, 0.338]], "relaxed_in": "r²SCAN", "starting_structure": "a calculated one from the Alexandria database"}, "ground_state": {"method": "r²SCAN", "program": "dft", "energy_above_hull_meV_per_atom": 20, "magnetic_order": "none"}, "notes_on_the_results": {"notes": ["The plasma frequency is 4.26 eV in the ab plane and 3.12 along c, with a root mean square of 3.92. On their own k-mesh, these sums have 0.69 states per eV and atom at the Fermi level.", "The resistivity times λ is 12.8 × 10⁻¹⁶ Ω m² in the ab plane and 18.4 along c, with a harmonic mean of 14.3."]}, "run_times": {"this_property": ["r²SCAN single point with band energies (12 atoms, 256 k-points, bands at 50 k-points): 25 s on 4 vCPUs (AMD EPYC).", "r²SCAN single point with band energies, 10 runs (12 atoms, 256 k-points): from 13 s (bands at 115 k-points) to 28 s (bands at 320 k-points) on 16 vCPUs (AMD EPYC), summing to 3.9 min.", "BoltzTraP2, band interpolation and Boltzmann transport, 5 runs (12 atoms, 9 bands): from 6 s (270 irreducible k-points) to 26 s (1,734 irreducible k-points) on 4 vCPUs (AMD EPYC), summing to 56 s.", "Together these used 67 vCPU-minutes."]}}